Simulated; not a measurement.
{"step": "H2* → 2 H*", "covered_by": "(Cp)*, 4 in the cell, or 2.2 a nm²", "abbreviations": {"Cp": "cyclopentadienyl, C5H5"}, "face": "Rh(211)", "about": "Part of a network of reactions for the thermal atomic layer deposition of Rh on itself. The slab was cut from the crystal at rev-vdW-DF2's lattice (a = 3.811 Å), and is 8.4 Å thick, with its lowest 50% of atoms held. It has (111) terraces three atoms wide, between (100) steps. In rev-vdW-DF2's tests of this slab with Cl, CO and an adatom, a finer k-mesh than the energies' moved an energy of adsorption by up to 0.02 eV (1.3%), a wider cell (where the site was the same) by 0.006 eV (0.4%), and more held layers by 0.03 eV (1.7%), where the percentages are of those energies' mean size. The clean slab has no moment in rev-vdW-DF2, but r²SCAN+rVV10 has a magnetic state that is 2 meV an atom lower, which isn't used.", "method": "Plane-wave PAW DFT in our DFT code. rev-vdW-DF2 made the structures and vibrations, from starts that learned potentials proposed, and r²SCAN+rVV10, optB88-vdW and RPBE are single points on those structures. optB88-vdW is close kin to rev-vdW-DF2, so their agreement shows little. RPBE has no dispersion, so it binds large fragments too weakly, to the slab and to each other. A star marks what is adsorbed. Energies are electronic, with no zero-point energy unless they say so. PET-MAD ran with D3 dispersion. The slab is Rh120, with its lowest 60 atoms held, in a cell of 1.78 nm² by 25 Å, with a dipole correction. Its k-mesh is 2×2 shifted for structures and 2×2 shifted for energies, which are extrapolated from a Gaussian smearing of 0.2 eV. Each energy had a search for lower electronic states. rev-vdW-DF2's also tested for a magnet, and the other methods have spin only where it found one. In a bond or a structure the slab's atoms are marked (s) and the layer's (l), and z is from the slab's highest atom under the layer alone. Atoms count as bonded within 1.22 times the sum of their covalent radii plus 0.1 Å, and hollows of different stacking aren't told apart. Wavenumbers are with the slab held still, so by the reduced mass the stretch of a bond to one of its atoms is too low, by up to about half where that atom is much the lighter. The layer is held still too, so the stretch of a heavy atom's bond to one of its light atoms can be several times too low. The layer's copies are spectators, and whatever the equation names is added to them. Every structure has that same count, which stay whole on the slab but are arranged anew, and its energy is taken against the layer alone, as its own search arranged it, which needn't be the lowest way. What is added can squeeze the spectators into the rest of a small cell, which can cost more than on a wide face at this coverage. Only a metal atom that is added, bare or in a complex, may bond to spectators, and not if one of its ligands is their like. Any other bond to one counts as another species, and so as another step. Whether such a layer would form, or last at a process's temperature, isn't tested here. Each reactant and product is at its lowest found, in a cell of its own with the whole layer. But H2* was sought by landing the free molecule, so a lower form may lie behind a barrier. A path may pass through such a form, and the values still count from the given one.", "the_layer_alone_in_rev-vdW-DF2": {"copies_by_their_bonds": {"C to 1 Rh (×5)": 4}}, "search": "The learned potential PET-MAD began 18 scans and 40 guesses with the bonds half made, tried tops in 64 further arrangements of the spectators, and refined the lowest. DFT tried 3 of its lowest paths, and a lower one may exist. Moves between sites, of the spectators too, are taken to be faster than the step.", "known_errors": ["Against 15 barriers of small molecules on Ru, Rh, Ir and NiAl, derived from measurements (three are those of functionals that match molecular beams, one of them RPBE), the mean absolute error was 0.41 eV (46% of the mean size) in rev-vdW-DF2, 0.50 (55%) in r²SCAN+rVV10, 0.35 (39%) in optB88-vdW and 0.16 (18%) in RPBE. On average rev-vdW-DF2 put the 7 from the gas 0.56 eV (77%) too low, the 5 splittings on the surface 0.29 eV (31%) too low and the 3 recombinations 0.28 eV (22%) too high. In rev-vdW-DF2, 29 differences between them of over 0.2 eV (0.87 on average) were 58% off, and 86% had the right sign. So rev-vdW-DF2 missed our pass mark (0.2 eV and 25%, with differences under 50% off and 85% right in sign). RPBE met it. Trends between faces are barely tested. No measured case had a halogen, a precursor or a large ligand, or was on Mo or a silicide.", "That check is of clean faces. Among spectators only two values were checked, water's binding among O on Ru and CO's barrier to burning among O on Rh (with 0.44 of a layer, against the measured 0.5), and the mean absolute error was 0.18 eV (20% of the mean size) in rev-vdW-DF2, 0.33 (37%) in r²SCAN+rVV10, 0.18 (21%) in optB88-vdW and 0.27 (30%) in RPBE. These are too few for a pass.", "A lower arrangement may exist. A fragment that is no step's reactant has seldom had such a start.", "Of 161 random states and tops on covered faces, a search twice as long from another seed found one lower by over 0.1 eV for 29 (18%), by 1.12 eV at most, and only a higher one for 25. It found one for 1 of the 2 that had none.", "In 14 random cases with no spin in the narrower cells, VASP's r²SCAN+rVV10 gave the saddles' heights over their two ends within 0.008 eV of this program's on average (1.0% of their mean size), and 0.04 eV at worst."], "outcome": "The top is a saddle that was converged on DFT's forces, with a negative curvature along its mode. DFT relaxations from its two sides gave the structures before and after it. Those could stop at 0.05 eV/Å, so either may be a shelf and no true minimum.", "top_above_the_reactants_eV": {"covered": {"rev-vdW-DF2": 0.19, "r²SCAN+rVV10": 0.02, "optB88-vdW": 0.37, "RPBE": 0.88, "range": "0.86 eV, 236% of their mean size (0.35 eV without RPBE)"}, "clean": {"rev-vdW-DF2": 0.01, "r²SCAN+rVV10": 0.0, "optB88-vdW": 0.03, "RPBE": 0.02}}, "top_above_the_free_molecule_eV": {"covered": {"rev-vdW-DF2": 0.0, "r²SCAN+rVV10": -0.29, "optB88-vdW": 0.2, "RPBE": 0.88, "range": "1.17 eV, 342% of their mean size (0.49 eV without RPBE)", "signs": "differ"}, "clean": {"rev-vdW-DF2": -0.58, "r²SCAN+rVV10": -0.76, "optB88-vdW": -0.5, "RPBE": -0.36}}, "top_above_the_products_eV": {"covered": {"rev-vdW-DF2": 0.98, "r²SCAN+rVV10": 0.9, "optB88-vdW": 1.08, "RPBE": 1.5, "range": "0.60 eV, 54% of their mean size (0.18 eV without RPBE)"}, "clean": {"rev-vdW-DF2": 0.55, "r²SCAN+rVV10": 0.6, "optB88-vdW": 0.55, "RPBE": 0.5}}, "reaction_energy_eV": {"covered": {"rev-vdW-DF2": -0.79, "r²SCAN+rVV10": -0.88, "optB88-vdW": -0.71, "RPBE": -0.62, "range": "0.26 eV, 35% of their mean size (0.17 eV without RPBE)", "signs": "agree"}, "clean": {"rev-vdW-DF2": -0.54, "r²SCAN+rVV10": -0.6, "optB88-vdW": -0.52, "RPBE": -0.48}}, "rise_of_the_top_from_the_clean_face_eV": {"rev-vdW-DF2": 0.58, "r²SCAN+rVV10": 0.46, "optB88-vdW": 0.7, "RPBE": 1.24, "range": "0.78 eV, 105% of their mean size (0.24 eV without RPBE)", "signs": "agree"}, "entrance": "PET-MAD pressed the molecule through the layer onto the slab and lifted it off in several ways, and DFT relaxed only the highest point of the lowest one or two, with the height of its centre held and springs that keep its bonds from stretching far, which can raise it. A point whose layer then moved by over 0.8 Å is passed over, so the easiest way in may be lower. It lay 4.1 Å from the slab, and at 0.41 eV against the free molecule in rev-vdW-DF2. It was still 1.5 Å above the layer there, so that energy probably comes from bending the molecule or rearranging the layer, which weren't told apart. It may be a real cost of getting ready to bind, or may be the search's.", "rates": {"about": "By transition-state theory, at kT/h over the highest in free energy of the top and the two sides, with no tunnelling, diffusion or count of equivalent paths. Where two fragments meet, a constant is per site, and is to be multiplied by both coverages. The adsorbate's atoms vibrate harmonically on a rigid slab, with imaginary modes and those under 50 cm⁻¹ raised to that, which understates the entropy of what is loosely bound. They leave out the layer's own vibrations and the entropy of its arrangements.", "°C": [200, 300, 400], "forward": {"rev-vdW-DF2_zero_point_change_to_the_top_eV": -0.08, "rev-vdW-DF2_prefactor_over_the_top_at_300_°C_per_s": "2.3e+13", "log10_rate_constant_per_s": {"rev-vdW-DF2": [12.1, 12.4, 12.6], "r²SCAN+rVV10": [13.0, 13.1, 13.1], "optB88-vdW": [10.2, 10.8, 11.3], "RPBE": [4.7, 6.3, 7.4], "range": [8.3, 6.8, 5.7], "range_without_RPBE": [2.8, 2.3, 1.8]}}, "backward": {"rev-vdW-DF2_zero_point_change_to_the_top_eV": -0.07, "rev-vdW-DF2_prefactor_over_the_top_at_300_°C_per_s": "6.3e+13", "log10_rate_constant_per_s": {"rev-vdW-DF2": [3.9, 5.8, 7.0], "r²SCAN+rVV10": [3.8, 5.6, 6.9], "optB88-vdW": [2.9, 4.9, 6.3], "RPBE": [-1.6, 1.2, 3.2], "range": [5.5, 4.6, 3.8], "range_without_RPBE": [1.0, 0.9, 0.7]}}, "from_the_gas": {"about": "Of an ideal gas that is trapped at every collision, and then either leaves or takes this step, on 15 sites a nm². It assumes a free way to where the path begins, which may be a ready hole in the layer, so the real chance may be orders of magnitude lower.", "collisions_per_site_and_s_at_10_Pa": [57000.0, 52000.0, 48000.0], "log10_chance_per_collision_if_the_way_in_is_free": {"rev-vdW-DF2": [-1.0, -0.9, -0.9], "r²SCAN+rVV10": [0.0, -0.1, -0.1], "optB88-vdW": [-3.1, -2.7, -2.4], "RPBE": [-10.3, -8.6, -7.4], "range": [10.3, 8.5, 7.3], "range_without_RPBE": [3.1, 2.6, 2.3]}}}, "in_rev-vdW-DF2": {"apart": {"H2*": "H to 1 Rh (×2)", "H*": "H to 2 Rh"}, "along_the_path": {"before": {"eV_against_the_top_on_the_structures_mesh": -0.03, "parting_H1–H2_Å": 0.93, "bonded": "H to 1 Rh (×2)"}, "top": {"eV_against_the_top_on_the_structures_mesh": 0.0, "parting_H1–H2_Å": 1.2, "bonded": "H to 1 Rh (×2)"}, "after": {"eV_against_the_top_on_the_structures_mesh": -0.44, "parting_H1–H2_Å": 2.74, "bonded": "H to 2 Rh (×2)"}}, "at_the_top": {"bonds_to_the_slab_Å": {"H1–Rh(s)": [1.61], "H2–Rh(s)": [1.61]}, "bader_charge_e": -0.09, "bader_charges_e": {"H1": -0.05, "H2": -0.04}, "work_function_eV": {"the_layer_alone": 3.97, "with_it": 3.97}, "wavenumbers_cm-1": "672i 136 250 304 1913 1921", "to_the_nearest_spectators_Å": ["H2–H(l) 2.72", "H2–H(l) 2.74", "H1–H(l) 3.20"], "structure_Å": "H1 0.00 0.00 1.51; H2 -0.89 -0.79 1.46; Rh(s) -0.50 -0.23 0.00; H(l) -2.49 1.32 2.08; H(l) 0.71 -2.82 2.35; H(l) 2.65 1.76 1.80"}}, "notes": ["Some of the clean face's values are from a cell of another width."], "doubts": ["Some of these results are doubtful; see the notes after them."], "notes_on_the_results": {"doubts": ["On PET-MAD 24 of 56 starts of H2* broke up, so it may split where it reaches the slab, as most of those starts put it in a ready hole in the layer. Its state is only the lowest that stayed whole.", "On PET-MAD 13 of 40 starts of H2* on the clean face broke up, so it may split as it lands. Its state is only the lowest that stayed whole."]}, "run_times": ["a search for a fragment's layers with the learned potential PET-MAD (220 atoms): 8,551 s on 16 vCPUs (AMD EPYC).", "anneals by molecular dynamics, and relaxations with a learned potential, and not DFT (160 atoms): 145 s on one shared H100.", "relaxations with a learned potential, and not DFT (160 atoms): 2 s on one shared H100.", "rev-vdW-DF2 relaxation of a slab in our DFT code, 5 runs (160 atoms): 212 to 651 s each on 16 vCPUs (AMD EPYC, Intel Xeon).", "rev-vdW-DF2 single point on a slab in our DFT code, with a search for lower electronic states, 4 runs (160 to 162 atoms): 90 to 1,402 s each on 16 vCPUs (AMD EPYC, Intel Xeon).", "a search for a fragment's poses with the learned potential PET-MAD (122 atoms): 992 s on 16 vCPUs (Intel Xeon).", "a search for a step's saddles with the learned potential PET-MAD, 2 runs (122 to 162 atoms): 2,650 to 3,535 s each on 16 vCPUs (Intel Xeon).", "a search for a fragment's poses among spectators with the learned potential PET-MAD (162 atoms): 1,623 s on 16 vCPUs (Intel Xeon).", "rev-vdW-DF2 search for a saddle and its ends in our DFT code, with the learned potential PET-MAD choosing the steps (162 atoms): 4,302 s on 16 vCPUs (Intel Xeon).", "r²SCAN+rVV10 single point on a slab in our DFT code, with a search for lower electronic states, 2 runs (160 to 162 atoms): 322 to 418 s each on 16 vCPUs (AMD EPYC).", "optB88-vdW single point on a slab in our DFT code, with a search for lower electronic states, 2 runs (160 to 162 atoms): 115 to 124 s each on 16 vCPUs (AMD EPYC, Intel Xeon).", "RPBE single point on a slab in our DFT code, with a search for lower electronic states, 2 runs (160 to 162 atoms): 113 to 167 s each on 16 vCPUs (Intel Xeon).", "rev-vdW-DF2 force constants of an adsorbate by finite differences in our DFT code (162 atoms): 695 s on 16 vCPUs (AMD EPYC)."]}